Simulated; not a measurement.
{"formula": "Tm5Pd2In4", "space_group": "Pbam", "property": "plasma frequency and Fermi velocity", "method": {"name": "r²SCAN", "program": "Our DFT code and BoltzTraP2 26.3.1", "known_error": "In our tests on 28 metals, its plasma frequencies missed the measured ones by 13% in the median and were mostly too high, most of all in the magnets Fe and FeSn, at 1.7 and 2.6 times the measured."}, "notes": ["BoltzTraP2 interpolated the bands from 528 irreducible k-points. The sums over the Fermi surface are at 300 K, without spin–orbit coupling. The plasma frequency is Drude's, unscreened. All electrons are taken to have one mean free path λ, which isn't calculated. Correlations that make electrons heavier are left out.", "The remaining notes are on the crystal's structure and ground state.", "Tm is calculated as trivalent, with its 4f electrons held in the core, so their moment and levels are left out. Its PAW file is pslibrary's, regenerated with an added f projector that was set by agreement with VASP."], "structure": {"cell": {"a": 7.934, "b": 17.967, "c": 3.588}, "sites": [["Tm", "2a", 0, 0, 0], ["Tm", "4g", 0.1178, 0.4166, 0], ["Tm", "4g", 0.2457, 0.2197, 0], ["Pd", "4h", 0.0301, 0.3045, 0.5], ["In", "4h", 0.0759, 0.8506, 0.5], ["In", "4h", 0.2086, 0.5678, 0.5]], "relaxed_in": "r²SCAN", "starting_structure": "a calculated one from the Materials Project"}, "values": {"plasma_frequency_eV": 3.03, "rms_fermi_velocity_1e5_m_per_s": 3.9, "resistivity_times_mean_free_path_1e-16_ohm_m2": 23.1, "lowest_plasma_frequency_eV": 1.88, "highest_plasma_frequency_eV": 4.28, "resistivity_times_mean_free_path_along_best_axis_1e-16_ohm_m2": 13.4, "resistivity_times_mean_free_path_along_worst_axis_1e-16_ohm_m2": 46.4}, "ground_state": {"method": "r²SCAN", "program": "our DFT code", "energy_above_hull_meV_per_atom": 0, "magnetic_order_without_4f_moments": "none"}, "notes_on_the_results": {"notes": ["The plasma frequency is 4.28 eV along c, 2.39 along a and 1.88 along b, with a root mean square of 3.03. On their own k-mesh, these sums have 0.54 states per eV and atom at the Fermi level.", "The resistivity times λ is 13.4 × 10⁻¹⁶ Ω m² along c, 29.6 along a and 46.4 along b, with a harmonic mean of 23.1."]}, "run_times": {"this_property": ["Our DFT code, r²SCAN single point with band energies, 7 runs (22 atoms, 96 k-points): from 27 s (bands at 40 k-points) to 95 s (bands at 320 k-points) on 16 vCPUs, summing to 7.5 min.", "BoltzTraP2, band interpolation and Boltzmann transport, 4 runs (22 atoms, 14 bands): from 3 s (88 irreducible k-points) to 4 s (528 irreducible k-points) on 4 vCPUs (AMD EPYC), summing to 15 s.", "Together these used 2.0 vCPU-hours."]}}